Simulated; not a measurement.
{"formula": "Ba3Mg2In7", "space_group": "R-3m", "property": "electric field gradients and quadrupole couplings", "method": {"name": "r²SCAN", "program": "dft", "known_error": "In our tests on 74 crystals, 83 quadrupole couplings of various elements lay typically 10% from the measured ones, and within 25% four times in five, though small ones can be far off."}, "notes": ["The gradients are for atoms at rest. Vzz is the tensor's principal value of largest size. A coupling is the size of eQVzz/h, for the isotope's tabulated quadrupole moment Q (Stone, IAEA, INDC(NDS)-0833, 2021). A site's number counts its element's sites in the structure's order.", "Spin–orbit coupling is left out, which can move the gradients at and beside In. In our tests it moved some heavy elements' by next to nothing, and Bi's in Bi₂Se₃ by over half."], "values": {"sites": {"Ba1": {"Vzz_1e21_V_per_m2": 4.6, "asymmetry": 0.0, "isotope": "137Ba", "quadrupole_coupling_size_MHz": 26.3, "highest_NQR_line_MHz": 13.1}, "Ba2": {"Vzz_1e21_V_per_m2": 0.0}, "Mg": {"Vzz_1e21_V_per_m2": -0.73, "asymmetry": 0.0, "isotope": "25Mg", "quadrupole_coupling_size_MHz": 3.53, "highest_NQR_line_MHz": 1.06}, "In1": {"Vzz_1e21_V_per_m2": 5.72, "asymmetry": 0.0, "Vzz_axis": "along c", "isotope": "115In", "quadrupole_coupling_size_MHz": 107, "highest_NQR_line_MHz": 17.8}, "In2": {"Vzz_1e21_V_per_m2": 5.61, "asymmetry": 0.66, "Vzz_axis": "at 61° to its shortest bond (to Mg)", "isotope": "115In", "quadrupole_coupling_size_MHz": 105, "highest_NQR_line_MHz": 16.8}}}, "structure": {"cell": {"a": 6.43, "c": 29.674}, "sites": [["Ba", "3a", 0, 0, 0], ["Ba", "6c", 0, 0, 0.1418], ["Mg", "6c", 0, 0, 0.3355], ["In", "3b", 0, 0, 0.5], ["In", "18h", 0.1628, 0.8372, 0.2527]], "relaxed_in": "r²SCAN", "starting_structure": "a calculated one from the Alexandria database"}, "ground_state": {"method": "r²SCAN", "program": "dft", "energy_above_hull_meV_per_atom": 60, "magnetic_order": "none"}, "notes_on_the_results": {"notes": ["By Löwdin's projections, In1's p orbital along the axis of Vzz holds 0.58 electrons, and the two across it 0.70 each on average; In2's p orbital along the axis of Vzz holds 0.66 electrons, and the two across it 0.82 each on average. These counts move charge from anions to cations, so they compare only between sites with like neighbours, and to about 0.03 electron. In our tests an imbalance of under 0.2 electron followed the gradient poorly.", "At Ba2, Vzz is under 0.005 in size, and is counted as zero.", "At Ba1 and Mg, a coarser mesh of k-points may change the gradient by up to a quarter, or by 0.04 × 10²¹ V/m² where it is small."]}, "run_times": {"this_property": ["r²SCAN single point with electric field gradients (12 atoms, 675 k-points): 11 s on 16 vCPUs (AMD EPYC).", "r²SCAN single point with electric field gradients (12 atoms, 256 k-points): 22 s on 4 vCPUs (AMD EPYC).", "r²SCAN single point (12 atoms, 256 k-points): 25 s on 4 vCPUs (AMD EPYC).", "Together these used 6.1 vCPU-minutes."]}}